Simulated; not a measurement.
{"formula": "Y2AuGe", "space_group": "P2_1/m", "property": "optical response and colour of a metal", "method": {"name": "r²SCAN", "program": "dft", "known_error": "In our tests on 21 metals, its reflectance near 633 nm missed the measured one by 4 percentage points in the median, but by 19 to 28 in copper, TiN and AuAl₂, and in an earlier test by 38 in VN."}, "notes": ["The spectrum is that of independent particles, without local fields or spin–orbit coupling. The free electrons' damping isn't calculated, but taken as 0.1 eV. The transitions between bands are smeared by 0.1 eV, and their lifetimes, which would smooth peaks and dips, are left out.", "A reflectance is a flat surface's at normal incidence, and the colour is that of its mirror reflection in daylight. They and ε are means over polarisations. The film is free-standing and has that mean ε, and the sunlight is AM1.5G. The sphere is far smaller than the wavelength, and a value for a range is a mean over photon energy.", "r²SCAN puts the filled d bands of Au too high, so any transitions from them begin too low, in a true metal by some tenths of an eV.", "The lowest plasmon is taken as the first energy at which ε₁ rises through zero with an ε₂ under 2, or under 5 if that zero is sharp. The strongest peak of energy loss can lie far higher. Over 8 eV ε₁ often grazes zero, so the plasmon can be many eV wide, and another zero could have counted. Its energy hasn't been tested against measurement."], "values": {"unscreened_plasma_energy_of_free_electrons_eV": 3.14, "least_unscreened_plasma_energy_over_polarisations_eV": 2.02, "polarisation_of_plasmon_and_onset": "in the direction in which the crystal conducts best", "lowest_plasmon_eV": 13.69, "interband_onset_eV": null, "reflectance_percent": {"450 nm": 43, "550 nm": 49, "633 nm": 48, "650 nm": 48}, "permittivity_at_633_nm": {"ε1": 2.7, "ε2": 17}, "interband_ε2": {"0.5 eV": 34, "0.75 eV": 16, "1 eV": 13, "1.25 eV": 16, "1.5 eV": 20, "2 eV": 17, "3 eV": 8.8, "5 eV": 9.1}, "colour_CIELAB": {"L*": 75, "a*": -1, "b*": 7, "C*": 7}, "sunlight_absorbed_by_an_opaque_piece_percent": 50, "daylight_through_a_10_nm_film_percent": 30, "width_of_hyperbolic_range_eV": 0.09, "absorption_of_a_small_sphere_in_water_um2_per_um3": {"400 to 700 nm": 19, "700 to 1350 nm": 6.9}, "mean_interband_ε2_from_800_to_2500_nm": 18}, "structure": {"cell": {"a": 5.841, "b": 4.294, "c": 8.077, "beta": 110.23}, "sites": [["Y", "2e", 0.2209, 0.25, 0.4279], ["Y", "2e", 0.2221, 0.25, 0.932], ["Au", "2e", 0.6717, 0.25, 0.7931], ["Ge", "2e", 0.669, 0.25, 0.2924]], "relaxed_in": "r²SCAN", "starting_structure": "a calculated one from the Alexandria database"}, "ground_state": {"method": "r²SCAN", "program": "dft", "energy_above_hull_meV_per_atom": 29, "magnetic_order": "none"}, "notes_on_the_results": {"notes": ["The free electrons' plasma energy is 3.14 eV (4.4 at 8° from c, 2.5 nearly perpendicular to the bc plane and 2.0 along b). The plasmon is given for light polarised in the direction in which the crystal conducts best. That polarisation's ε₁ first rises through zero at 1.31 eV, but with an ε₂ of 10 that is too damped to count as a plasmon. The lowest zero that is sharp, or has little loss, is the plasmon at 13.69 eV.", "Up to 8 eV, the mean ε₂ of the transitions between bands has local peaks of 20 at 1.6 eV and 9.8 at 5.5 eV. For light polarised in the direction in which the crystal conducts best, the ε₂ of the transitions between bands is already over 1 at 0.3 eV, the lowest energy that is looked at, so no onset is given. A clear window, in which it stays under 1 just above the plasmon, is looked for only where the plasmon lies under 5 eV.", "At 633 nm, by axis, ε is −2.3 + 21i along b, 3.3 + 12i at 8° from c and 7.3 + 18i nearly perpendicular to the bc plane. Depending on the polarisation, the reflectance runs from 41 to 56%, a contrast of 15 points.", "The absorption of a small sphere of it in water has no strong, clear peak between 0.5 and 5 eV, but rises to 41 μm² per μm³ by 5 eV. The sphere's plasmon needs ε₁ near −3.5 and a small ε₂.", "From 0.97 eV to 1.06 eV the crystal is hyperbolic: ε₁ is negative for one polarisation and positive for another, and in both larger in size than ε₂. The loss matters least at 1.00 eV, where ε is −13 + 9.5i at 4° from c and 17 + 16i along b. Its lower end is set by the positive ε₁, and just beyond it ε is 15 + 15i along b. Its upper end is set by the positive ε₁, and just beyond it ε is 18 + 18i along b.", "The remaining notes are on the crystal's structure and ground state.", "The crystal lies 29 meV per atom above another structure of this formula, one from OQMD in space group Amm2."]}, "run_times": {"this_property": ["r²SCAN single point with independent-particle optics (8 atoms, 324 k-points, 132 bands, k·p interpolation between the k-points): 1.9 min on 4 vCPUs (Intel Xeon)."]}}